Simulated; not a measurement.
{"title": "BCl₃(g) + H* → BCl₂* + HCl(g), at a surface Ge atom next to Ge on H-covered Si(001)-2×1", "sort": "exchange with a surface group", "process": "epitaxy on Si from the vapour, or its doping, pretreatment or contamination", "equation": "BCl₃(g) + H* → BCl₂* + HCl(g)", "surface": "H-covered Si(001)-2×1: rows of dimers, eight to a cell. Each dangling bond bears H. The site is the two atoms of one dimer (Ge and Ge), which each bear H. The step takes place at the first of those two atoms. In the equation, * marks a group on the surface.", "molecules": ["boron trichloride"], "series": [{"series": "exchange with a surface group, as the reaction changes (crystal: Si; face: (001)-2×1; cover of the other sites: H; at a surface Ge atom next to Ge)", "what_changes": "the reaction", "here": "BCl₃(g) + H* → BCl₂* + HCl(g)"}, {"series": "exchange with a surface group, as the site's atoms change (reaction: BCl₃(g) + H* → BCl₂* + HCl(g); crystal: Si; face: (001)-2×1; cover of the other sites: H)", "what_changes": "the site's atoms", "here": "at a surface Ge atom next to Ge"}], "method": {"slab": "The slab has 7 atomic layers, and was built at the bulk's r²SCAN+rVV10 lattice constants. Its lowest two layers are held, as is the underside's ending of H. The top's reconstruction and cover were chosen, and weren't tested against others. For this record DFT relaxed all but the 64 held atoms of the slab's 160 (Ge₂Si₁₁₀H₄₈), in a periodic cell of 15.37 by 15.37 Å at 90° (2.36 nm²) that is 25 Å high.", "dft": "Plane-wave PAW DFT in our DFT code, with a cutoff of 510 eV (around which the plane waves fade out), the single k-point (0.25, 0.25), Gaussian smearing of 0.02 eV and a dipole correction. Each gas is one molecule in a box, at the same cutoff. Structures were converged on r²SCAN+rVV10's own forces, to 0.03 eV/Å unless a doubt says otherwise, by our optimiser, in which a learned potential only chooses the next point. Each energy is then a single point with a search for lower electronic states, magnetic ones included. The values in HSE06-D3(BJ), rev-vdW-DF2, RPBE and ωB97M-V are such single points on r²SCAN+rVV10's structures, and not those methods' own minima or saddles. RPBE has no dispersion term, so can put a state that dispersion binds, as it does a large adsorbed molecule, far too high.", "search": "Paths were searched with the potential PET-MAD (PET-MAD-S 1.6, learned from r²SCAN without spin), with D3(BJ) added. From 1 choice of reacting atoms it relaxed 97 poses with the bonds half made, tried to climb from 3 of them to saddles, and drove the bonds from 10 other starts, and found 12 paths, repeats included. 4 of the lowest paths were then tried in DFT. The record gives one that runs downhill from the gas if there is one, and otherwise the lowest, preferring those without side reactions. Each saddle has a negative curvature in DFT, and was followed down on both sides. A lower path, or another reaction altogether, may exist. Any barrier between the gas and the path's start wasn't searched for in DFT.", "clusters": "A value “on a cluster” is the slab's in ωB97M-V, plus the named method's less ωB97M-V's on H10BCl3Ge2Si2, which is cut from each structure around the reacting atoms, with H on its 8 cut bonds. A gas is its own cluster. Those runs are our DFT code's, all-electron and scalar-relativistic, with the functionals in x2c-TZVPPall with added diffuse functions, and with no counterpoise correction. CCSD(T) is on restricted Hartree–Fock orbitals, with a frozen core and frozen natural orbitals, in x2c-TZVPPall, and MP2 adds the step to x2c-QZVPPall with diffuse functions, without extrapolating. Whatever the cluster leaves out, such as most of a molecule's binding by dispersion, stays the hybrid's. As a test of the cut, the change from r²SCAN+rVV10 to ωB97M-V in the barrier differs by 0.04 eV between cluster and slab, or 3% of that value.", "zero_point_terms": "They are harmonic, from the vibrations of 10 atoms at and around the reacting bonds, with all the others held. Each is for r²SCAN+rVV10's own states, and needn't suit a method whose value is between others.", "warnings": "The optimiser's points go through the program's interface for dynamics, which can warn of a trajectory's energy whenever the search jumps to an unrelated structure. A real change of electronic state at a given structure shows against its single point, and is then listed as a doubt."}, "known_errors": ["This sort of step hasn't been checked against measurements. Where 17 of our saddles' energies from the gas were set against experiments, mostly for small molecules on silicon and metals, r²SCAN+rVV10 was off by 0.38 eV on average (70% of their mean size), and too low in 16. On the same structures the error was 0.30 eV (55%) in rev-vdW-DF2, 0.28 eV (51%) in RPBE.", "In 94 random steps of this kind, a second search with two to four times the tries found a path more than 0.1 eV lower, or one with no barrier, in 6, where barriers averaged 1.0 eV. Six slower ones hadn't ended, and neither search can find a mechanism that wasn't among its routes.", "On our structures, mostly of non-metals, VASP's single points repeated 133 of r²SCAN+rVV10's barriers to 0.008 eV on average (1% of their mean size), and 159 reaction energies to 0.012 eV (1%). A finer k-mesh moved such values by under 0.01 eV on average (under 1%), and by 0.17 eV at most.", "Energies are electronic ones, extrapolated to no smearing, with no zero-point, thermal or entropy terms and no spin–orbit coupling. They hold for this slab and coverage, and the slab's size wasn't varied for this case."], "reacting_bonds": {"site_and_mechanism": "the two bonds swap partners", "bonds_to_form": ["B161–Ge11", "Cl162–H159"], "bonds_to_break": ["Ge11–H159"], "bonds_free_to_break_or_stay": ["B161–Cl162"]}, "outcome": "One saddle was found on the path.", "values": [{"quantity": "barrier", "definition": "The energy of the saddle less that of the adsorbed complex. The path itself starts 0.06 eV above the latter, and no barrier between those two was calculated.", "eV": {"r²SCAN+rVV10": 1.37, "CCSD(T) on a cluster": 1.61, "HSE06-D3(BJ)": 1.38, "rev-vdW-DF2": 1.29, "RPBE": 1.64, "ωB97M-V": 1.65}, "agreement": "The slab's 4 methods with dispersion span 0.36 eV, or 26% of r²SCAN+rVV10's value.", "zero_point_term_to_add_eV": {"r²SCAN+rVV10": -0.07}}, {"quantity": "saddle's energy from the gas", "definition": "The energy of the saddle less that of the reactants apart. It's negative where the saddle lies below the gas's level.", "eV": {"r²SCAN+rVV10": 1.11, "CCSD(T) on a cluster": 1.3, "HSE06-D3(BJ)": 1.03, "rev-vdW-DF2": 1.04, "RPBE": 1.84, "ωB97M-V": 1.33}, "agreement": "The slab's 4 methods with dispersion agree on the sign, and span 0.30 eV, or 27% of r²SCAN+rVV10's value. RPBE, without dispersion, has the same sign as r²SCAN+rVV10.", "zero_point_term_to_add_eV": {"r²SCAN+rVV10": -0.06}}, {"quantity": "reverse barrier", "definition": "The energy of the saddle less that of the path's end.", "eV": {"r²SCAN+rVV10": 0.74, "CCSD(T) on a cluster": 1.04, "HSE06-D3(BJ)": 0.82, "rev-vdW-DF2": 0.69, "RPBE": 0.75, "ωB97M-V": 1.03}, "agreement": "The slab's 4 methods with dispersion span 0.34 eV, or 46% of r²SCAN+rVV10's value.", "zero_point_term_to_add_eV": {"r²SCAN+rVV10": -0.06}}, {"quantity": "largest rise", "definition": "Each method's own largest rise from one state to a later one, between the reactants and the products, among the states that it calculated. In r²SCAN+rVV10 it's from the adsorbed complex to the saddle.", "eV": {"r²SCAN+rVV10": 1.37, "CCSD(T) on a cluster": 1.61, "HSE06-D3(BJ)": 1.38, "rev-vdW-DF2": 1.29, "RPBE": 1.84, "ωB97M-V": 1.65}, "agreement": "The slab's 4 methods with dispersion span 0.36 eV, or 26% of r²SCAN+rVV10's value.", "zero_point_term_to_add_eV": {"r²SCAN+rVV10": -0.07}}, {"quantity": "adsorption energy", "definition": "The energy of the adsorbed complex less that of the reactants apart. It's negative where the gas binds, before it reacts. Only places near the reacting sites were searched.", "eV": {"r²SCAN+rVV10": -0.26, "CCSD(T) on a cluster": -0.31, "HSE06-D3(BJ)": -0.35, "rev-vdW-DF2": -0.25, "RPBE": 0.2, "ωB97M-V": -0.32}, "agreement": "The slab's 4 methods with dispersion agree on the sign, and span 0.10 eV, or 38% of r²SCAN+rVV10's value. RPBE, without dispersion, has the opposite sign to r²SCAN+rVV10.", "zero_point_term_to_add_eV": {"r²SCAN+rVV10": 0.01}}, {"quantity": "reaction energy", "definition": "The energy of the products apart less that of the reactants apart. It's negative where the step releases energy. The surface after was relaxed from this path's end, and may not be in its lowest form.", "eV": {"r²SCAN+rVV10": 0.53, "CCSD(T) on a cluster": 0.41, "HSE06-D3(BJ)": 0.39, "rev-vdW-DF2": 0.48, "RPBE": 0.77, "ωB97M-V": 0.48}, "agreement": "The slab's 4 methods with dispersion agree on the sign, and span 0.14 eV, or 26% of r²SCAN+rVV10's value. RPBE, without dispersion, has the same sign as r²SCAN+rVV10.", "zero_point_term_to_add_eV": {"r²SCAN+rVV10": -0.04}}, {"quantity": "reaction energy before anything leaves", "definition": "The energy of the path's end less that of the reactants apart.", "eV": {"r²SCAN+rVV10": 0.38, "CCSD(T) on a cluster": 0.26, "HSE06-D3(BJ)": 0.21, "rev-vdW-DF2": 0.35, "RPBE": 1.09, "ωB97M-V": 0.31}, "agreement": "The slab's 4 methods with dispersion agree on the sign, and span 0.17 eV, or 45% of r²SCAN+rVV10's value. RPBE, without dispersion, has the same sign as r²SCAN+rVV10.", "zero_point_term_to_add_eV": {"r²SCAN+rVV10": 0.0}}, {"quantity": "desorption energy of what leaves", "definition": "The energy of the products apart less that of the path's end. It includes the surface's relaxation afterwards, and no barrier to it was searched for.", "eV": {"r²SCAN+rVV10": 0.16, "CCSD(T) on a cluster": 0.15, "HSE06-D3(BJ)": 0.18, "rev-vdW-DF2": 0.13, "RPBE": -0.32, "ωB97M-V": 0.18}, "agreement": "The slab's 4 methods with dispersion agree on the sign, and span 0.05 eV, or 31% of r²SCAN+rVV10's value. RPBE, without dispersion, has the opposite sign to r²SCAN+rVV10.", "zero_point_term_to_add_eV": {"r²SCAN+rVV10": -0.04}}], "rate_constants": {"about": "log₁₀ of rates in s⁻¹ over one saddle at one site, by harmonic transition-state theory. Each takes its method's energies, and r²SCAN+rVV10's quantum vibrations of the atoms that the zero-point terms cover, with those under 50 cm⁻¹ raised to that. The spread is that of the methods with dispersion. It isn't the whole error, since tunnelling, other paths, anharmonic motion and the other atoms' entropy are left out. None is given where a barrier is too low for the theory, or from a molecule that the method binds by under 3kT. They haven't been checked against measurements, and aren't rates of growth or etching.", "tables": [{"of": "From the gas over the saddle. It's for a free site and an ideal gas at 1 Torr, and holds while adsorbed molecules mostly desorb again. None is given where they would mostly fill the site.", "rates": [{"celsius": 400, "log10_per_second": {"r²SCAN+rVV10": -6.3, "CCSD(T) on a cluster": -7.8, "HSE06-D3(BJ)": -5.7, "rev-vdW-DF2": -5.8, "RPBE": -11.8, "ωB97M-V": -8.0}, "spread_in_decades": 2.3}, {"celsius": 600, "log10_per_second": {"r²SCAN+rVV10": -4.3, "CCSD(T) on a cluster": -5.4, "HSE06-D3(BJ)": -3.8, "rev-vdW-DF2": -3.8, "RPBE": -8.5, "ωB97M-V": -5.5}, "spread_in_decades": 1.7}, {"celsius": 800, "log10_per_second": {"r²SCAN+rVV10": -2.9, "CCSD(T) on a cluster": -3.8, "HSE06-D3(BJ)": -2.5, "rev-vdW-DF2": -2.6, "RPBE": -6.3, "ωB97M-V": -4.0}, "spread_in_decades": 1.5}, {"celsius": 1000, "log10_per_second": {"r²SCAN+rVV10": -2.0, "CCSD(T) on a cluster": -2.7, "HSE06-D3(BJ)": -1.6, "rev-vdW-DF2": -1.7, "RPBE": -4.9, "ωB97M-V": -2.9}, "spread_in_decades": 1.3}]}, {"of": "From the adsorbed complex over the saddle. The molecule can desorb instead, so this doesn't rank gases by how readily they react.", "rates": [{"celsius": 400, "log10_per_second": {"r²SCAN+rVV10": 2.5, "CCSD(T) on a cluster": 0.6, "HSE06-D3(BJ)": 2.4, "rev-vdW-DF2": 3.1, "RPBE": null, "ωB97M-V": 0.4}, "spread_in_decades": 2.7}, {"celsius": 600, "log10_per_second": {"r²SCAN+rVV10": 4.8, "CCSD(T) on a cluster": 3.3, "HSE06-D3(BJ)": 4.7, "rev-vdW-DF2": 5.2, "RPBE": null, "ωB97M-V": 3.1}, "spread_in_decades": 2.1}, {"celsius": 800, "log10_per_second": {"r²SCAN+rVV10": null, "CCSD(T) on a cluster": 5.0, "HSE06-D3(BJ)": 6.1, "rev-vdW-DF2": null, "RPBE": null, "ωB97M-V": 4.9}}, {"celsius": 1000, "log10_per_second": {"r²SCAN+rVV10": null, "CCSD(T) on a cluster": null, "HSE06-D3(BJ)": 7.1, "rev-vdW-DF2": null, "RPBE": null, "ωB97M-V": null}}]}]}, "states": {"about": "All of these are r²SCAN+rVV10's, unless a key names another method. An atom's number is its place in the cell, and a bonded neighbour is any atom within about 1.3 times the sum of the covalent radii, which at a saddle can be a mere contact. Energies count from the surface before the step, with any arriving gas far away. An imaginary wavenumber is from DFT's curvature along a direction that the optimiser's model gave, so its size is a lower limit. Stiff vibrations are the harmonic ones above 1300 cm⁻¹, of the atoms around the reacting bonds alone. Bader's charges are left out where their basins were doubtful, and on a slab with covalent bonds between like atoms, where their signs can mislead. Löwdin's are on another scale, and are too positive by the electrons that their orbitals miss, as their mean shows. A slab's gap and edges are those of the whole thin slab at its k-points, surface states and underside included, so they aren't the material's own. Those points omit Γ, so they can overstate even the slab's gap, and serve only to compare states. Where a molecule has no bound empty level, its LUMO is a state of its box. The dipole is the whole cell's, and is positive where its positive end is on top.", "in_order": [{"state": "the surface before the step", "is": "a minimum", "lengths_Å": {"Ge11–H159": 1.54}, "stiff_vibrations_per_cm": [2061, 2067], "bonded_neighbours_Å": {"Ge11": "H159 1.54, Si23 2.39, Si27 2.39, Ge12 2.49", "H159": "Ge11 1.54"}, "loewdin_charges_e": {"Ge11": 0.05, "H159": -0.01, "mean of all atoms": 0.04}, "gap_eV": {"r²SCAN+rVV10": 1.99, "HSE06-D3(BJ)": 2.44}, "band_edges_from_the_vacuum_eV": {"r²SCAN+rVV10": {"highest_filled": -5.37, "lowest_empty": -3.38}, "HSE06-D3(BJ)": {"highest_filled": -5.62, "lowest_empty": -3.17}}, "dipole_e_Å": 0.21}, {"state": "the arriving gas", "is": "a molecule of BCl₃", "lengths_Å": {"B161–Cl162": 1.74}, "bonded_neighbours_Å": {"B161": "Cl162 1.74, Cl163 1.74, Cl164 1.74", "Cl162": "B161 1.74"}, "loewdin_charges_e": {"B161": 0.2, "Cl162": 0.01, "mean of all atoms": 0.06}, "homo_lumo_gap_eV": {"r²SCAN+rVV10": 5.6, "HSE06-D3(BJ)": 6.52}}, {"state": "the adsorbed complex", "is": "a minimum off the path, the lowest that was found with the gas whole, which may lie at another site", "energy_eV": -0.26, "lengths_Å": {"B161–Cl162": 1.74, "B161–H159": 2.55, "Cl162–H159": 3.04}, "stiff_vibrations_per_cm": [2062, 2073], "bonded_neighbours_Å": {"H159": "Ge11 1.54", "B161": "Cl162 1.74, Cl163 1.74, Cl164 1.74", "Cl162": "B161 1.74"}, "loewdin_charges_e": {"H159": -0.04, "B161": 0.18, "Cl162": 0.02, "mean of all atoms": 0.04}, "gap_eV": {"r²SCAN+rVV10": 1.99, "HSE06-D3(BJ)": 2.44}, "dipole_e_Å": 0.2}, {"state": "the path's start", "is": "a minimum", "energy_eV": -0.2, "lengths_Å": {"B161–Ge11": 2.98, "Cl162–H159": 2.45, "Ge11–H159": 1.62, "B161–Cl162": 1.79}, "other_bonds_since_the_reactants": "H159–B161 formed"}, {"state": "the saddle", "is": "a saddle", "energy_eV": 1.11, "lengths_Å": {"B161–Ge11": 2.23, "Cl162–H159": 1.56, "Ge11–H159": 1.97, "B161–Cl162": 2.33}, "angles_deg": {"H159–Ge11–B161": 40, "Cl162–B161–Ge11": 101, "Ge11–H159–Cl162": 178, "B161–Cl162–H159": 37}, "imaginary_wavenumber_per_cm": 655, "stiff_vibrations_per_cm": [1401, 2086], "bonded_neighbours_Å": {"Ge11": "B161 2.23, Si23 2.40, Si27 2.41, Ge12 2.49", "H159": "B161 1.44, Cl162 1.56", "B161": "H159 1.44, Cl163 1.76, Cl164 1.76, Cl162 2.33, Ge11 2.23", "Cl162": "H159 1.56, B161 2.33"}, "loewdin_charges_e": {"Ge11": 0.09, "H159": 0.21, "B161": 0.01, "Cl162": -0.21, "mean of all atoms": 0.04}, "gap_eV": {"r²SCAN+rVV10": 1.98, "HSE06-D3(BJ)": 2.44}, "dipole_e_Å": -0.13}, {"state": "the path's end", "is": "a minimum", "energy_eV": 0.38, "lengths_Å": {"B161–Ge11": 2.06, "Cl162–H159": 1.29, "Ge11–H159": 3.9, "B161–Cl162": 3.12}, "stiff_vibrations_per_cm": [2067, 2711], "bonded_neighbours_Å": {"Ge11": "B161 2.06, Si23 2.40, Si27 2.41, Ge12 2.50", "H159": "Cl162 1.29", "B161": "Cl163 1.75, Cl164 1.75, Ge11 2.06", "Cl162": "H159 1.29"}, "loewdin_charges_e": {"Ge11": 0.05, "H159": 0.25, "B161": 0.02, "Cl162": -0.16, "mean of all atoms": 0.04}, "gap_eV": {"r²SCAN+rVV10": 1.98, "HSE06-D3(BJ)": 2.44}, "dipole_e_Å": 0.08}, {"state": "the surface after the step", "is": "a minimum", "lengths_Å": {"B161–Ge11": 2.04}, "stiff_vibrations_per_cm": [2063], "bonded_neighbours_Å": {"Ge11": "B161 2.04, Si23 2.39, Si27 2.40, Ge12 2.50", "B161": "Cl163 1.75, Cl164 1.75, Ge11 2.04"}, "loewdin_charges_e": {"Ge11": 0.04, "B161": 0.02, "mean of all atoms": 0.04}, "gap_eV": {"r²SCAN+rVV10": 1.99, "HSE06-D3(BJ)": 2.44}, "band_edges_from_the_vacuum_eV": {"r²SCAN+rVV10": {"highest_filled": -5.42, "lowest_empty": -3.43}, "HSE06-D3(BJ)": {"highest_filled": -5.67, "lowest_empty": -3.23}}, "dipole_e_Å": 0.14}, {"state": "the leaving gas", "is": "a molecule of HCl", "lengths_Å": {"Cl162–H159": 1.28}, "stiff_vibrations_per_cm": [2970], "bonded_neighbours_Å": {"H159": "Cl162 1.28", "Cl162": "H159 1.28"}, "loewdin_charges_e": {"H159": 0.28, "Cl162": -0.19, "mean of all atoms": 0.05}, "homo_lumo_gap_eV": {"r²SCAN+rVV10": 7.77, "HSE06-D3(BJ)": 8.29}}]}, "structures": {"about": "Positions in Å of the reacting groups and the atoms that hold them, with the vacuum along +z. The slab is periodic in its plane, so two bonded atoms may be printed a cell apart. The minima and saddles are r²SCAN+rVV10's.", "the path's start": "Ge11 8.43 7.69 14.88; Ge12 10.91 7.69 15.02; Si23 7.78 5.69 13.77; Si27 7.77 9.68 13.74; H159 7.83 7.71 16.39; B161 7.40 7.06 17.61; Cl162 6.99 8.54 18.53; Cl163 8.86 6.16 18.12; Cl164 6.00 6.06 17.07", "the saddle": "Ge11 8.42 7.66 14.99; Ge12 10.91 7.70 15.02; Si23 7.79 5.70 13.75; Si27 7.78 9.64 13.79; H159 7.78 8.44 16.68; B161 7.66 7.04 16.99; Cl162 7.32 9.11 18.01; Cl163 8.93 6.26 17.93; Cl164 6.05 6.32 16.91", "the path's end": "Ge11 8.38 7.66 15.07; Ge12 10.87 7.68 15.02; Si23 7.80 5.74 13.76; Si27 7.79 9.62 13.80; H159 6.62 10.65 16.86; B161 7.76 7.46 17.02; Cl162 5.69 9.79 17.13; Cl163 8.67 8.22 18.31; Cl164 6.46 6.36 17.42"}, "run_times": ["relaxations with the learned potential PET-MAD and D3(BJ) (160 atoms): 35 s on 8 vCPUs (AMD EPYC).", "search for the step's paths with the learned potential PET-MAD and D3(BJ) (164 atoms): 2,403 s on 16 vCPUs (AMD EPYC).", "r²SCAN+rVV10 relaxation in our DFT code, with the learned potential PET-MAD choosing the steps, 4 runs (160 to 164 atoms): 67 to 206 s each on 16 vCPUs (AMD EPYC, Intel Xeon).", "r²SCAN+rVV10 single point in our DFT code, with a search for lower electronic states, 7 runs (160 to 164 atoms): 87 to 178 s each on 16 vCPUs (AMD EPYC, Intel Xeon).", "r²SCAN+rVV10 relaxation of a molecule in our DFT code, with the learned potential PET-MAD choosing the steps, 2 runs (2 to 4 atoms): 14 to 26 s each on 8 vCPUs (AMD EPYC, Intel Xeon).", "r²SCAN+rVV10 single point of a molecule in our DFT code, with a search for lower electronic states, 2 runs (2 to 4 atoms): 15 to 36 s each on 8 vCPUs (AMD EPYC, Intel Xeon).", "r²SCAN+rVV10 search for saddles and their ends in our DFT code, with the learned potential PET-MAD choosing the steps (164 atoms): 1,704 s on 16 vCPUs (Intel Xeon).", "rev-vdW-DF2 single point of a molecule in our DFT code, with a search for lower electronic states, 2 runs (2 to 4 atoms): 9 to 17 s each on 8 vCPUs (AMD EPYC).", "RPBE single point of a molecule in our DFT code, with a search for lower electronic states, 2 runs (2 to 4 atoms): 5 to 9 s each on 8 vCPUs (AMD EPYC).", "HSE06-D3(BJ) single point of a molecule in our DFT code, with a search for lower electronic states, 2 runs (2 to 4 atoms): 10 to 21 s each on 8 vCPUs (AMD EPYC).", "ωB97M-V single point of a molecule in our DFT code, with a search for lower electronic states, 2 runs (2 to 4 atoms): 22 to 33 s each on 8 vCPUs (AMD EPYC).", "rev-vdW-DF2 single point in our DFT code, with a search for lower electronic states (160 atoms): 69 s on 16 vCPUs (AMD EPYC).", "RPBE single point in our DFT code, with a search for lower electronic states (160 atoms): 40 s on 16 vCPUs (AMD EPYC).", "HSE06-D3(BJ) single point in our DFT code, with a search for lower electronic states (160 atoms): 26 s on one H200.", "ωB97M-V single point in our DFT code, with a search for lower electronic states (160 atoms): 59 s on one H200.", "rev-vdW-DF2 single points on 4 structures in our DFT code, with a search for lower electronic states (164 atoms): 428 s on 16 vCPUs (AMD EPYC).", "RPBE single points on 4 structures in our DFT code, with a search for lower electronic states (164 atoms): 345 s on 16 vCPUs (AMD EPYC).", "HSE06-D3(BJ) single points on 4 structures in our DFT code, with a search for lower electronic states (164 atoms): 110 s on one H200.", "ωB97M-V single points on 4 structures in our DFT code, with a search for lower electronic states (164 atoms): 277 s on one H200.", "r²SCAN+rVV10 force constants by finite differences in our DFT code, 5 runs (160 to 164 atoms): 331 to 1,128 s each on 16 vCPUs (AMD EPYC).", "r²SCAN+rVV10 force constants by finite differences in our DFT code, 2 runs (2 to 4 atoms): 49 to 60 s each on 8 vCPUs (AMD EPYC, Intel Xeon).", "single points of a molecule or a capped cluster in HSE06-D3(BJ), ωB97M-V, r²SCAN+rVV10, in a triple-zeta basis, in our DFT code, 7 runs (2 to 18 atoms): 6 to 50 s each on 8 vCPUs (AMD EPYC, Intel Xeon).", "CCSD(T) of a molecule or a capped cluster in a triple-zeta basis, with MP2 in a quadruple-zeta one, in our DFT code, 2 runs (14 to 16 atoms): 30 to 84 s each on 16 vCPUs (AMD EPYC).", "CCSD(T) of a molecule or a capped cluster in a triple-zeta basis, with MP2 in a quadruple-zeta one, in our DFT code, 2 runs (2 to 4 atoms): 6 to 15 s each on 8 vCPUs (AMD EPYC).", "CCSD(T) of a molecule or a capped cluster in a triple-zeta basis, with MP2 in a quadruple-zeta one, in our DFT code, 3 runs (18 atoms): 48 to 89 s each on 32 vCPUs (AMD EPYC)."]}